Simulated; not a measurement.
{"formula": "Cs3GdSb2O6", "space_group": "P-3m1", "property": "electric field gradients and quadrupole couplings", "method": {"name": "r²SCAN", "program": "dft", "known_error": "In our tests on 74 crystals, none a known magnet or with a U, 83 quadrupole couplings lay typically 10% from the measured ones, but small ones can be far off, and in four salts with nearly degenerate d orbitals Fe's Mössbauer splittings were mostly 1.6 to 3 times too large."}, "notes": ["The gradients are for atoms at rest. Vzz is the tensor's principal value of largest size. A coupling is the size of eQVzz/h, for the isotope's tabulated quadrupole moment Q (Stone, IAEA, INDC(NDS)-0833, 2021). A site's number counts its element's sites in the structure's order.", "Spin–orbit coupling is left out, which can move the gradients at and beside Gd and Sb. In our tests it moved some heavy elements' by next to nothing, and Bi's in Bi₂Se₃ by over half.", "The gradient at Gd is less sure than the known error says: in our tests on three metals, Gd's was 0.4 to 1.6 times the measured one.", "The gradients are those of the magnetic state, whose order, uneven filling of the orbitals or slight distortion can give a site a gradient or an asymmetry that the structure's symmetry forbids. Where it makes a site's atoms differ, the largest is given. An NQR line leaves out the hyperfine field of that order, which would split it.", "The remaining notes are on the crystal's structure and ground state.", "The gap in r²SCAN is typically 20 to 30% too narrow, by our tests.", "r²SCAN can choose the wrong magnetic order, or give one to a crystal that really has none."], "caution": "The crystal's structure or ground state is in some doubt; see the notes after the results.", "values": {"sites": {"Cs1": {"Vzz_1e21_V_per_m2": -16.1, "asymmetry": 0.0, "isotope": "133Cs", "quadrupole_coupling_size_MHz": 1.33, "highest_NQR_line_MHz": 0.286}, "Cs2": {"Vzz_1e21_V_per_m2": 11.8, "asymmetry": 0.0, "isotope": "133Cs", "quadrupole_coupling_size_MHz": 0.976, "highest_NQR_line_MHz": 0.209}, "Gd": {"Vzz_1e21_V_per_m2": 2.44, "asymmetry": 0.0, "isotope": "155Gd", "quadrupole_coupling_size_MHz": 74.9, "highest_NQR_line_MHz": 37.5}, "Sb": {"Vzz_1e21_V_per_m2": -29.0, "asymmetry": 0.0, "Vzz_axis": "along c", "isotope": "121Sb", "quadrupole_coupling_size_MHz": 380, "highest_NQR_line_MHz": 114}, "O": {"Vzz_1e21_V_per_m2": 8.28, "asymmetry": 0.01, "isotope": "17O", "quadrupole_coupling_size_MHz": 5.13, "highest_NQR_line_MHz": 1.54}}}, "structure": {"cell": {"a": 6.294, "c": 7.9}, "sites": [["Cs", "1a", 0, 0, 0], ["Cs", "2d", "1/3", "2/3", 0.3267], ["Gd", "1b", 0, 0, 0.5], ["Sb", "2d", "1/3", "2/3", 0.7822], ["O", "6i", 0.1749, 0.8251, 0.6692]], "relaxed_in": "r²SCAN", "starting_structure": "a guess, made by putting other elements into another crystal's structure, and relaxing or resizing it with learned potentials"}, "ground_state": {"method": "r²SCAN", "program": "dft", "energy_above_hull_meV_per_atom": 0, "magnetic_order": "ferromagnetic", "kind_of_order_is_decided_in_this_method": false}, "notes_on_the_results": {"notes": ["By Löwdin's projections, Sb's p orbital along the axis of Vzz holds 0.97 electrons, and the two across it 0.58 each on average. These counts move charge from anions to cations, so they compare only between sites with like neighbours, and to about 0.03 electron. In our tests such counts followed large changes of a gradient, but not always those of about 10%.", "The remaining notes are on the crystal's structure and ground state.", "The magnetic order is undecided, since the lowest states are too close to rank with confidence.", "The gap depends on the order: in r²SCAN and on the same k-points, another state, with opposed spins and no net moment, has a gap that is 0.10 eV wider."]}, "run_times": {"this_property": ["r²SCAN single point with electric field gradients (12 atoms, 144 k-points, spin-polarised): 2.5 min on 4 vCPUs (Intel Xeon).", "r²SCAN single point (12 atoms, 144 k-points, spin-polarised): 2.4 min on 4 vCPUs (Intel Xeon).", "Together these used 20 vCPU-minutes."]}}